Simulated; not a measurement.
{"formula": "YAg3Se3", "space_group": "R-3", "property": "Seebeck coefficient against doping and temperature", "of": {"carriers": "holes"}, "method": {"name": "Boltzmann equation at a constant relaxation time, on r²SCAN's bands with spin–orbit coupling", "program": "The DFT code and BoltzTraP2 26.3.1", "known_error": "In our only tests with gaps over 1 eV in r²SCAN, on three oxides and TiCoSb, whose gaps reach 2.2 eV, it fell short of all 14 measured coefficients, typically by a third."}, "notes": ["BoltzTraP2 interpolated the bands from 121 k-points that symmetry leaves distinct, and misses further points near the edges by about 2 meV.", "Each mass is that of one parabolic band with as many holes and the same conductivity or Seebeck coefficient.", "The values without an axis are for grains of all orientations side by side.", "While one sign of carrier conducts, the coefficient depends on how the relaxation time changes with energy, and not on its length. The second set of values has scattering in proportion to the density of states, which in doped crystals missed measurements by more, nearly always falling short, and sometimes had the wrong sign.", "The highest power factor is sought among the dopings of 10¹⁷ to 10²¹ per cm³ that give the coefficient the carriers' own sign, and leave the Fermi level within 0.5 eV of the gap.", "Doping only moves the Fermi level in the static crystal's bands, which is crude at 10²¹ per cm³. Phonon drag and polarons are left out, and whether the crystal can be so doped or so heated isn't calculated.", "The remaining notes are on the crystal's structure and ground state.", "r²SCAN puts Cu's and Ag's filled d levels too high, so such a compound's gap is typically 0.6 to 1.1 eV too narrow, and can close."], "caution": "Some of these results are doubtful; see the notes after them.", "structure": {"cell": {"a": 7.428, "c": 20.913}, "sites": [["Ag", "18f", 0.0033, 0.3425, 0.3713], ["Y", "6c", 0, 0, 0.1664], ["Se", "18f", 0.001, 0.6628, 0.4274]], "relaxed_in": "r²SCAN", "starting_structure": "a calculated one from the Alexandria database"}, "values": {"net_doping_per_cm3": [1e+18, 1e+19, 1e+20, 1e+21], "seebeck_coefficient_microvolt_per_K": {"300 K": [499, 316, 178, 54], "600 K": [647, 450, 262, 99], "900 K": [670, 507, 312, 132]}, "seebeck_coefficient_with_scattering_by_density_of_states_microvolt_per_K": {"300 K": [353, 167, 48, 19], "600 K": [510, 315, 146, 43], "900 K": [156, 391, 211, 66]}, "seebeck_coefficient_by_axis_microvolt_per_K": {"a": {"300 K": [458, 274, 149, 63], "600 K": [631, 436, 256, 111], "900 K": [670, 508, 316, 143]}, "c": {"300 K": [593, 400, 210, 45], "600 K": [666, 467, 269, 87], "900 K": [670, 506, 308, 120]}}, "conductivity_over_relaxation_time_1e18_per_ohm_m_s": {"300 K": [0.04, 0.38, 3.1, 25], "600 K": [0.029, 0.29, 2.8, 23], "900 K": [0.025, 0.24, 2.4, 20]}, "conductivity_over_relaxation_time_by_axis_1e18_per_ohm_m_s": {"a": {"300 K": [0.042, 0.38, 2.5, 19], "600 K": [0.023, 0.23, 2.1, 18], "900 K": [0.02, 0.19, 1.8, 16]}, "c": {"300 K": [0.037, 0.38, 4.4, 38], "600 K": [0.04, 0.4, 4.1, 34], "900 K": [0.036, 0.35, 3.4, 28]}}, "undoped_seebeck_coefficient_microvolt_per_K": {"600 K": -587, "900 K": -402}, "undoped_seebeck_coefficient_with_scattering_by_density_of_states_microvolt_per_K": {"600 K": -865, "900 K": -575}, "undoped_seebeck_coefficient_by_axis_microvolt_per_K": {"a": {"600 K": -593, "900 K": -402}, "c": {"600 K": -579, "900 K": -403}}, "undoped_conductivity_over_relaxation_time_1e18_per_ohm_m_s": {"600 K": 0.00018, "900 K": 0.01}, "undoped_conductivity_over_relaxation_time_by_axis_1e18_per_ohm_m_s": {"a": {"600 K": 0.00014, "900 K": 0.008}, "c": {"600 K": 0.00024, "900 K": 0.014}}, "undoped_carriers_of_each_sign_per_cm3": {"600 K": 1000000000000000.0, "900 K": 6.5e+16}, "fermi_level_below_the_valence_band_top_eV": {"300 K": [-0.07, -0.01, 0.07, 0.22], "600 K": [-0.23, -0.11, 0.01, 0.2], "900 K": [-0.42, -0.24, -0.06, 0.17]}, "conductivity_mass_in_electron_masses": {"300 K": [0.7, 0.74, 0.9, 1.1], "600 K": [0.97, 0.98, 1.0, 1.2], "900 K": [1.2, 1.2, 1.2, 1.4]}, "seebeck_mass_in_electron_masses": {"300 K": [1.0, 1.2, 1.7, 1.8], "600 K": [1.6, 1.7, 1.7, 1.8], "900 K": [1.7, 1.7, 1.7, 1.7]}, "highest_power_factor_over_relaxation_time_1e10_W_per_m_K2_s": {"300 K": 11, "600 K": 26, "900 K": 37}, "doping_at_that_power_factor_per_cm3": {"300 K": 2e+20, "600 K": 4e+20, "900 K": 6e+20}, "seebeck_coefficient_at_that_power_factor_microvolt_per_K": {"300 K": 135, "600 K": 151, "900 K": 169}, "gap_of_these_bands_eV": 1.03}, "ground_state": {"method": "r²SCAN", "program": "dft", "energy_above_hull_meV_per_atom": 24, "magnetic_order": "none"}, "notes_on_the_results": {"notes": ["The undoped crystal's own electrons and holes change the coefficient by 10 μV/K or more up to 10¹⁸ per cm³ at 900 K, and the second set's often at heavier doping and lower temperature too. Those values hang on the gap, and on giving electrons and holes the same relaxation time. r²SCAN usually makes a gap too narrow. HSE06 gives these bands a gap of 1.49 eV.", "The bands have a gap of 1.03 eV, against a gap of 1.14 eV without spin–orbit coupling.", "Within 0.3 eV of their top, the valence bands have maxima at Γ (one valley), at a point near k = (0, 0.23, 0.02) (one valley, 0.08 eV lower) and at Γ (one valley, 0.14 eV lower). Here k is in the reciprocal axes of the conventional cell. Valleys with a barrier of under 15 meV between them count as one.", "The undoped values hang on the gap, and the coefficient above all on the assumption that electrons and holes have the same relaxation time. At 600 and 900 K they hold only for a perfect crystal, since a real one's defects can outnumber so few carriers. At 600 K the coefficient can be tens of μV/K off, since the sums count no state over 18 kT from the Fermi level. At 300 K the gap is too wide for the sums to give them."]}, "run_times": {"this_property": ["r²SCAN+SOC single point with band energies, 4 runs (14 atoms, 3×3×3 k-mesh): from 5 s (bands at 3 k-points) to 67 s (bands at 62 k-points) on 16 vCPUs, summing to 2.2 min.", "BoltzTraP2, band interpolation and Boltzmann transport (14 atoms, 8 bands, 121 irreducible k-points): 12 s on 4 vCPUs (Intel Xeon).", "BoltzTraP2, band interpolation and search for valleys (14 atoms, 8 bands, 121 irreducible k-points): 8 s on 4 vCPUs (Intel Xeon).", "Together these used 36 vCPU-minutes."]}}